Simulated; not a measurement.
{"formula": "SrAl2S4", "space_group": "Fddd", "property": "point defect", "of": {"defect": "interstitial H"}, "method": {"name": "HSE06 supercell at one k-point, with the atoms held where r²SCAN left them after a search in PBEsol, and corrected for its size", "program": "VASP 6.6.1, with our DFT code for the band gap and the permittivities, and pydefect 0.10.1 for the correction", "known_error": "Hydrogen's levels were 0.09 eV from measured ones on average in eight semiconductors, though in wide gaps it came out deep where a shallow state is also seen."}, "notes": ["Charges from +1 to −1 were calculated, in a supercell of 56 atoms whose images lie 11.9 Å apart. There, at one mean-value k-point, away from Γ, VASP relaxed eleven defect structures with PBEsol, and then, with r²SCAN, the best at each charge that the defect held. A relaxation stops, often at its first step in the second functional, once it is predicted to gain under 4 meV more in the first or 8 meV in the second, and that gain is counted. One that runs out of steps may have up to 50 meV left. The size correction (after Kumagai and Oba) uses a static permittivity of 7.4 to 8.2 by axis.", "Only its likeliest places were calculated, so a lower one may have been missed. Only the nearest neighbours are listed, so longer bonds may be left out.", "The remaining notes are on the crystal's structure and ground state.", "The gap in r²SCAN is typically 20 to 30% too narrow, by our tests."], "caution": "Some of these results are doubtful; see the notes after them.", "values": {"host_band_gap_eV": 4.81, "stable_charges": [1, -1], "transition_levels": [{"charges": "+1/-1", "above_valence_band_eV": 2.46, "below_conduction_band_eV": 2.35}]}, "structure": {"origin_choice": 2, "cell": {"a": 12.174, "b": 20.55, "c": 21.04}, "sites": [["Sr", "8a", 0.125, 0.125, 0.125], ["Sr", "8b", 0.125, 0.125, 0.625], ["Sr", "16g", 0.125, 0.125, 0.3736], ["Al", "32h", 0.084, 0.303, 0.2499], ["Al", "32h", 0.1219, 0.2627, 0.7504], ["S", "32h", 0.0007, 0, 0.9189], ["S", "32h", 0.0009, 0.2503, 0.6693], ["S", "32h", 0.0097, 0.3459, 0.4992], ["S", "32h", 0.014, 0.0747, 0.7507]], "relaxed_in": "r²SCAN", "starting_structure": "a calculated one from the Materials Project"}, "ground_state": {"method": "r²SCAN", "program": "our DFT code", "energy_above_hull_meV_per_atom": 0, "magnetic_order": "none"}, "notes_on_the_results": {"notes": ["VASP then ran HSE06 on three of the defect's structures and on the perfect cell, with the atoms held. Those are the states that were stable in r²SCAN or might become so, and the hybrid hasn't tested any other charge. The valence-band top is the perfect cell's highest level, moved by r²SCAN's step from its k-point to the true top, and the gap of 4.8 eV is HSE06's by our DFT code.", "As the Fermi level rises through the gap, the defect's charge goes from +1 to −1. (+1/−1) lies 2.46 eV above the valence-band top and 2.35 eV below the conduction-band bottom. It takes more than one electron at once (negative U), and there the charge 0 lies 0.86 eV higher.", "Counting from the valence-band top, the study from r²SCAN's energies, in the same gap, has (+1/−1) at 2.41 eV.", "At a charge of +1, it has 1 S at 1.36 Å. At a charge of −1, it has 1 Al at 1.75 Å.", "HSE06 often makes so wide a gap too narrow, by a few tenths of an eV or, in the widest, by over 2 eV, so levels may lie further from one edge or both than is given, and one just inside the true gap may be missed."]}, "run_times": {"this_property": ["Our DFT code, r²SCAN single point (56 atoms, 2×2×2 k-mesh): 31 s on 4 vCPUs (AMD EPYC).", "Our DFT code, HSE06 single point with band energies (56 atoms, 4 k-points, bands at 1 k-point): 3.6 min on 32 vCPUs (AMD EPYC).", "Our DFT code, r²SCAN single point with band energies (56 atoms, 3×3×3 k-mesh, bands at 4 k-points): 23 s on 16 vCPUs (AMD EPYC).", "Our DFT code, r²SCAN DFPT Γ-point phonons, permittivity and Born charges with their ground state (56 atoms, 2×2×2 k-mesh, further k-points of its own for the field's response): 3.5 min on 16 vCPUs (AMD EPYC).", "pydefect, finite-size charge corrections, 13 runs: 2 s each on 4 vCPUs, summing to 26 s.", "Its runs, timed or not, include those on the perfect crystal, and the semilocal search for the defect's structures."]}}